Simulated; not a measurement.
{"formula": "HfTi2MnCo8", "space_group": "R3m", "property": "orbital make-up of the electronic states", "method": {"name": "r²SCAN, with Löwdin's projections of the states", "program": "our DFT code", "known_error": "In our tests on 61 crystals, our DFT code and VASP agreed within 0.05 eV on a centre and 1 point on a share nine times in ten, but another choice of orbitals often changes a share by 10 to 60% of itself, and typically moves a centre by 0.1 eV, or by 0.3 for an early metal's d and 0.7 for a metal's p."}, "notes": ["Our DFT code projects the states on free atoms' orbitals, made orthogonal by Löwdin's method, and our own script averages over energy, so counts and shares are approximate.", "A shell's centre is the mean energy of the middle 80% of its filled states, over all its element's atoms, and its marks are the means around their 10% and 90% points. Its count includes its share of the bonds, so a formally empty shell has one too.", "Energies are from the Fermi level, and states are counted down to −12 eV, or −17 for Hf 5d and Ti 3d. A shell may have gaps between its marks, so its centre is a mean and needn't be a level. Weight in a distant band can pull a mark far out, and the centre too.", "Densities of states are of both spins, and are converged to about 5%, except beside narrow peaks and in dips. Those at the Fermi level are averaged over about 0.1 eV, so beside a steep edge they take in its tail.", "The rest of the states lies in shells that aren't named, such as most elements' outer s, or in no orbital, as between the atoms. Most metals' empty p shells aren't projected on, so their neighbours' counts and shares take in part of that weight.", "These states are calculated without spin–orbit coupling, which would split Hf 5d.", "The remaining notes are on the crystal's structure and ground state.", "r²SCAN puts the magnetic metals Cr, Fe and Co too low in energy beside many of their compounds, so one that has been made can seem unstable, most of all where that element is among its competing phases.", "r²SCAN can give a metal moments that are too large, or that the real one lacks, and can choose the wrong order."], "structure": {"cell": {"a": 4.748, "c": 23.325}, "sites": [["Hf", "3a", 0, 0, 0], ["Ti", "3a", 0, 0, 0.1279], ["Ti", "3a", 0, 0, 0.5051], ["Mn", "3a", 0, 0, 0.6259], ["Co", "3a", 0, 0, 0.314], ["Co", "3a", 0, 0, 0.8142], ["Co", "9b", 0.1659, 0.8341, 0.3991], ["Co", "9b", 0.1677, 0.8323, 0.8965]], "relaxed_in": "r²SCAN", "starting_structure": "a calculated one, made by putting other elements into a structure from the Materials Project or the Crystallography Open Database and relaxing it with the learned potential PET-OMat"}, "values": {"filled_shells": {"Hf 5d": {"electrons_per_atom": 3.3, "centre_eV": -2.86, "lower_mark_eV": -5.2, "upper_mark_eV": -0.7}, "Ti 3d": {"electrons_per_atom": 2.9, "centre_eV": -2.19, "lower_mark_eV": -4.5, "upper_mark_eV": -0.3}, "Mn 3d": {"electrons_per_atom": 5.6, "centre_eV": -2.8, "lower_mark_eV": -4.5, "upper_mark_eV": -1.4}, "Co 3d": {"electrons_per_atom": 7.8, "centre_eV": -2.73, "lower_mark_eV": -4.5, "upper_mark_eV": -0.9}}, "states_at_the_fermi_level_per_eV_per_atom": 0.79, "mean_states_per_eV_per_atom_in_ranges_from_the_fermi_level": {"−1.5 to 0 eV": 0.82, "−0.3 to 0 eV": 1.06, "0 to 0.3 eV": 0.65, "0 to 1.5 eV": 1.14}, "shares_at_the_fermi_level_percent": {"Co 3d": 65, "Ti 3d": 15, "Hf 5d": 5, "Mn 3d": 3, "the rest": 12}, "states_at_the_fermi_level_per_eV_per_atom_of_its_element": {"Hf 5d": 0.47, "Ti 3d": 0.73, "Mn 3d": 0.25, "Co 3d": 0.76}}, "ground_state": {"method": "r²SCAN", "program": "our DFT code", "energy_above_hull_meV_per_atom": 41, "magnetic_order": "ferrimagnetic"}, "notes_on_the_results": {"notes": ["Within 1.5 eV of the Fermi level the density of states, per eV and atom and averaged over about 0.1 eV, is highest (1.98) at +0.85 eV. It stays above half of that from +0.33 to +1.13 eV. Within 1.5 eV of the Fermi level it is lowest (0.48) at −0.70 eV."]}, "run_times": {"this_property": ["Our DFT code, r²SCAN single point with density of states (12 atoms, 9×9×9 k-mesh, 16×16×16 k-mesh for the density of states, spin-polarised): 2.9 min on 16 vCPUs (AMD EPYC)."]}}